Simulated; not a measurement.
{"formula": "Be2(BO3)(OH)", "space_group": "Pbca", "property": "Seebeck coefficient against doping and temperature", "of": {"carriers": "electrons"}, "method": {"name": "Boltzmann equation at a constant relaxation time, on r²SCAN's bands with spin–orbit coupling", "program": "The DFT code and BoltzTraP2 26.3.1", "known_error": "In our only tests with gaps over 1 eV in r²SCAN, on three oxides and TiCoSb, whose gaps reach 2.2 eV, it fell short of all 14 measured coefficients, typically by a third. Our checks add no k-points between the lines that a note describes, so a value can occasionally be off by several times what they show, above all where many bands cross near an edge, as in a supercell."}, "notes": ["Each mass is that of one parabolic band with as many electrons and the same conductivity or Seebeck coefficient.", "The values without an axis are for grains of all orientations side by side.", "While one sign of carrier conducts, the coefficient depends on how the relaxation time changes with energy, and not on its length. The second set of values has scattering in proportion to the density of states, which in doped crystals missed measurements by more, nearly always falling short, and sometimes had the wrong sign.", "The highest power factor is sought among the dopings of 10¹⁷ to 10²¹ per cm³ that give the coefficient the carriers' own sign, and leave the Fermi level within 0.5 eV of the gap.", "Doping only moves the Fermi level in the static crystal's bands, which is crude at 10²¹ per cm³. Phonon drag and polarons are left out, and whether the crystal can be so doped or so heated isn't calculated.", "The remaining notes are on the crystal's structure and ground state.", "The gap in r²SCAN is typically 20 to 30% too narrow, by our tests."], "caution": "Some of these results are doubtful; see the notes after them.", "structure": {"cell": {"a": 4.426, "b": 9.762, "c": 12.139}, "sites": [["Be", "8c", 0.2227, 0.2365, 0.068], ["Be", "8c", 0.24, 0.0015, 0.1889], ["H", "8c", 0.0396, 0.186, 0.7237], ["B", "8c", 0.2267, 0.1057, 0.3933], ["O", "8c", 0.0825, 0.6, 0.1026], ["O", "8c", 0.1173, 0.687, 0.4658], ["O", "8c", 0.1187, 0.5368, 0.3125], ["O", "8c", 0.2051, 0.1618, 0.6746]], "relaxed_in": "r²SCAN", "starting_structure": "a calculated one from the Materials Project"}, "values": {"net_doping_per_cm3": [1e+18, 1e+19, 1e+20, 1e+21], "seebeck_coefficient_microvolt_per_K": {"300 K": [-417, -226, -74, null], "600 K": [-508, -312, -135, null], "900 K": [-563, -366, -181, null]}, "seebeck_coefficient_with_scattering_by_density_of_states_microvolt_per_K": {"300 K": [-372, -184, -49, null], "600 K": [-461, -266, -98, null], "900 K": [-514, -318, -138, null]}, "seebeck_coefficient_by_axis_microvolt_per_K": {"a": {"300 K": [-418, -226, -76, null], "600 K": [-508, -312, -135, null], "900 K": [-562, -365, -178, null]}, "b": {"300 K": [-417, -225, -73, null], "600 K": [-507, -311, -134, null], "900 K": [-563, -366, -182, null]}, "c": {"300 K": [-417, -226, -75, null], "600 K": [-509, -313, -136, null], "900 K": [-564, -367, -181, null]}}, "conductivity_over_relaxation_time_1e18_per_ohm_m_s": {"300 K": [0.05, 0.5, 4.9, null], "600 K": [0.049, 0.49, 4.8, null], "900 K": [0.048, 0.48, 4.8, null]}, "conductivity_over_relaxation_time_by_axis_1e18_per_ohm_m_s": {"a": {"300 K": [0.048, 0.48, 4.7, null], "600 K": [0.048, 0.47, 4.7, null], "900 K": [0.047, 0.47, 4.6, null]}, "b": {"300 K": [0.052, 0.52, 5.0, null], "600 K": [0.05, 0.5, 4.9, null], "900 K": [0.049, 0.49, 4.8, null]}, "c": {"300 K": [0.051, 0.5, 5.0, null], "600 K": [0.05, 0.5, 4.9, null], "900 K": [0.049, 0.49, 4.9, null]}}, "fermi_level_above_the_conduction_band_bottom_eV": {"300 K": [-0.06, 0.01, 0.13, null], "600 K": [-0.17, -0.05, 0.12, null], "900 K": [-0.31, -0.13, 0.09, null]}, "conductivity_mass_in_electron_masses": {"300 K": [0.56, 0.56, 0.57, null], "600 K": [0.57, 0.57, 0.59, null], "900 K": [0.58, 0.58, 0.59, null]}, "seebeck_mass_in_electron_masses": {"300 K": [0.55, 0.55, 0.55, null], "600 K": [0.56, 0.56, 0.57, null], "900 K": [0.57, 0.57, 0.58, null]}, "highest_power_factor_over_relaxation_time_1e10_W_per_m_K2_s": {"300 K": 3.1, "600 K": null, "900 K": 17}, "doping_at_that_power_factor_per_cm3": {"300 K": 4e+19, "600 K": null, "900 K": 3e+20}, "seebeck_coefficient_at_that_power_factor_microvolt_per_K": {"300 K": -128, "600 K": null, "900 K": -118}, "gap_of_these_bands_eV": 6.54}, "ground_state": {"method": "r²SCAN", "program": "dft", "energy_above_hull_meV_per_atom": 0, "magnetic_order": "none"}, "notes_on_the_results": {"notes": ["The bands have a gap of 6.54 eV, against a gap of 6.54 eV without spin–orbit coupling.", "The sums count the calculated bands' states within 1.2 eV of the band edges, with BoltzTraP2's limit on the Fermi function's argument (fd._FD_XMAX) set to 60. For the second set, our script finds the mean squared velocity at each energy in bins of 0.005 meV, on up to eight randomly shifted k-meshes.", "BoltzTraP2 interpolated the bands from 217 k-points that symmetry leaves distinct, and misses further points near the edges by about 1 meV. The crystal's lattice planes lie up to 12.1 Å apart, so each k-point near a band edge was put on a line of 12 across the zone, at right angles to those planes. As a check, the sums were repeated with lines of half as many, and with a Fourier series that is smoother from one line to the next, each time with other random shifts. That changes the given tables of Seebeck coefficients and conductivities by 3% or less, with a coefficient's size taken as at least 86 μV/K and at most 500. Any that it changes by over 5%, or doesn't give, is null, as is an axis's coefficient wherever its conductivity is. So is any mass or power factor that rests on one, or itself changes by over 10%, or whose best doping isn't settled.", "A null Seebeck coefficient at one doping is where the Fermi level would lie over 0.5 eV beyond the gap, which wasn't calculated."]}, "run_times": {"this_property": ["r²SCAN+SOC single point with band energies, 3 runs (64 atoms, 20 k-points): from 41 s (bands at 49 k-points) to 65 s (bands at 26 k-points) on 16 vCPUs, summing to 2.5 min.", "r²SCAN+SOC single point with band energies (64 atoms, 20 k-points, bands at 144 k-points): 4.0 min on 16 vCPUs (Intel Xeon).", "BoltzTraP2, band interpolation and Boltzmann transport, 3 runs (64 atoms, 26 bands): from 51 s (217 irreducible k-points) to 56 s (160 irreducible k-points) on 4 vCPUs (AMD EPYC), summing to 2.7 min.", "Together these used 1.9 vCPU-hours."]}}